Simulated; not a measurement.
{"material": "amorphous Ge₃₁Sb₃₀Se₃₄S₅", "nominal_atomic_percent": {"Ge": 31.0, "S": 5.0, "Sb": 30.0, "Se": 34.0}, "how_its_cells_were_made": "A learned potential (a NEP) cooled 6 melts of about 100 atoms (starting temperature 1200 K) at 0.7 K/ps, under 0.3 GPa, and another, PET-MAD, annealed them. VASP, in r²SCAN+rVV10 without spin, then relaxed each glass's atoms and volume at 0 K. The melts were cooled under a load, which was chosen to bring six trial glasses near their measured densities. So fast a quench leaves more disorder than a real glass has, and the composition may really crystallise or unmix.", "cells": 6, "density": {"method": "The volume that VASP's r²SCAN+rVV10 gave after the learned potential's quench.", "known_error": "It was about 4% under the measured density in 32 chalcogenide glasses and films.", "g_per_cm3": 5.13}, "thermal_conductivity": {"method": "Calculated by the harmonic theory of Allen and Feldman, in r²SCAN+rVV10 without spin, by our plane-wave PAW DFT code. That relaxed each cell's atoms again at its volume, to 0.003 eV/Å, and found its force constants by perturbation theory, at 300 eV and Γ. They were interpolated to 4×4×4 wavevectors, with the long-ranged forces of the Born charges. Those forces are left out in cells 1, 2, 4, 5 and 6, and the levels there are smeared by 0.05 eV. A mode's diffusivity sums its couplings to the others by the heat flux, and we gave that sum's delta function a Gaussian's standard deviation of 0.39 to 0.41 meV, which is four spacings of the lower half of the modes. The modes have Bose–Einstein statistics, and the structure is frozen at every temperature. Anharmonicity, the long free paths of sound waves, any electrons' heat and a film's interfaces are left out.", "known_error": "It usually reads low, and it failed its check on changes. For about 35 chalcogenide glasses and films at room temperature, it gave a median of about 0.75 of the measured value, and 0.6 to 1.15 for eight in ten. Most bulk selenides read about 0.7, as did Ge₂Sb₂Te₅, the best-measured film, while one laboratory's films and two Te-rich glasses mostly read high. It followed the changes among bulk Ge–Ga–Se glasses, but among like tellurides it did worse than assuming none. Other temperatures are unchecked, and many such glasses soften or crystallise below 600 K.", "numerical_tests": "In tests on about ten chalcogenide cells, another k-point moved the value at 300 K by up to 4%, and the recommended 500 eV by about 1% at most. Leaving out the Born charges' forces lowered it by 2 to 6%. VASP's force constants, with our own sum, gave 7% more in one cell. Twice the atoms moved GeSe₂'s by −1 ± 3%.", "cautions": ["Some of these results are doubtful; see the notes after them."], "at_300_k_w_per_m_k": 0.161, "its_standard_error_over_the_cells": 0.004, "by_cell_at_300_k_w_per_m_k": {"1": 0.159, "2": 0.169, "3": 0.145, "4": 0.175, "5": 0.155, "6": 0.163}, "thermal_diffusivity_at_300_k_mm2_per_s": 0.115, "by_temperature_w_per_m_k": {"100 K": 0.147, "150 K": 0.155, "200 K": 0.159, "250 K": 0.16, "300 K": 0.161, "400 K": 0.162, "500 K": 0.162, "600 K": 0.163}, "notes_on_the_results": {"cautions": ["In cell 2, some interpolated modes away from Γ are imaginary, and are left out.", "Cell 1: Its response to a field was very uneven, or off by over 10% by the program's estimate, so it was run again without the field.", "Cell 5: Its response to a field was very uneven, or off by over 10% by the program's estimate, so it was run again without the field.", "Cell 6: Its response to a field was very uneven, or off by over 10% by the program's estimate, so it was run again without the field."]}}, "minimum_thermal_conductivity": {"method": "Cahill and Pohl's formula, for comparison, with the speeds of sound from Voigt's averages of VASP's r²SCAN+rVV10 elastic constants. For those a learned potential proposed how the ions follow a strain.", "known_error": "It reads high. For about 35 chalcogenides, the value at 300 K was a median 1.3 times the measured one, and 1.1 to 2.1 for eight in ten. Such cells' Young's moduli average about 14% under the measured ones, so the speeds are probably a little low.", "longitudinal_and_transverse_speeds_km_per_s": [2.69, 1.48], "at_300_k_w_per_m_k": 0.33, "at_high_temperature_w_per_m_k": 0.34}, "thermodynamics": {"method": "Our harmonic sums over the same r²SCAN+rVV10 modes of our DFT code, at constant volume.", "known_error": "They weren't checked against measurements. They leave out anharmonicity, expansion, the glass transition and the configurational entropy.", "heat_capacity_j_per_g_k": {"100 K": 0.205, "150 K": 0.241, "200 K": 0.258, "250 K": 0.267, "300 K": 0.272, "400 K": 0.278, "500 K": 0.28, "600 K": 0.282}, "vibrational_entropy_at_300_k_j_per_k_and_mole_of_atoms": 41.6, "zero_point_energy_mev_per_atom": 25.2}, "vibrations": {"method": "Our sums over the same harmonic r²SCAN+rVV10 modes and Allen–Feldman diffusivities of our DFT code, with the cells pooled. A participation ratio is 1 where all atoms share a mode's energy equally.", "known_error": "They weren't checked against measurements. In four cells of various glasses, VASP's wavenumbers agreed within about 5 cm⁻¹ (root mean square). So small a cell describes the lowest band poorly, and overstates a localised mode's participation ratio.", "columns": ["per cent of the modes", "their mean diffusivity in mm²/s", "per cent of the conductivity at 300 K", "their mean participation ratio at Γ", "per cent of the infrared intensity at Γ, by the Born charges of cell 3"], "by_wavenumber_per_cm": {"0 to 50": [14.4, 0.322, 42.0, 0.45, 2.6], "50 to 100": [28.6, 0.162, 41.7, 0.45, 9.6], "100 to 150": [16.3, 0.063, 9.1, 0.27, 10.9], "150 to 200": [16.7, 0.033, 4.7, 0.16, 30.2], "200 to 250": [13.9, 0.016, 1.8, 0.1, 19.6], "250 to 300": [7.8, 0.009, 0.6, 0.06, 14.3], "300 to 350": [1.4, 0.002, 0.0, 0.03, 6.1], "350 to 400": [0.8, 0.002, 0.0, 0.02, 6.7], "400 to 450": [0.1, 0.0, 0.0, 0.02, 0.0]}}, "run_times": ["r²SCAN+rVV10 relaxation, perturbation theory with a field and Allen–Feldman sums in our DFT code, 4 runs (100 atoms): 903 to 1,015 s each on 16 vCPUs (AMD EPYC).", "r²SCAN+rVV10 relaxation, perturbation theory and Allen–Feldman sums in our DFT code, 5 runs (100 atoms): 753 to 1,136 s each on 16 vCPUs (AMD EPYC)."]}